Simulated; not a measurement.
{"formula": "La8Cu2Au", "space_group": "C2/m", "property": "electric field gradients and quadrupole couplings", "method": {"name": "r²SCAN", "program": "dft", "known_error": "These runs use's own PAW data, which differ from the ground state's."}, "notes": ["The gradients are for atoms at rest. Vzz is the tensor's principal value of largest size. A coupling is the size of eQVzz/h, for the isotope's tabulated quadrupole moment Q (Stone, IAEA, INDC(NDS)-0833, 2021). A site's number counts its element's sites in the structure's order.", "Spin–orbit coupling is left out, which can move the gradients at and beside Au. In our tests it moved some heavy elements' by next to nothing, and Bi's in Bi₂Se₃ by over half."], "caution": "Some of these results are doubtful; see the notes after them.", "structure": {"cell": {"a": 18.831, "b": 5.284, "c": 7.08, "beta": 107.72}, "sites": [["La", "4i", 0.0891, 0, 0.4699], ["La", "4i", 0.1745, 0, 0.0043], ["La", "4i", 0.3032, 0, 0.6484], ["La", "4i", 0.4718, 0, 0.2168], ["Cu", "4i", 0.3242, 0, 0.258], ["Au", "2a", 0, 0, 0]], "relaxed_in": "r²SCAN", "starting_structure": "a calculated one from the Alexandria database"}, "values": {"sites": {"La1": {"Vzz_1e21_V_per_m2": -9.02, "asymmetry": 0.74, "isotope": "139La", "quadrupole_coupling_size_MHz": 44.9, "highest_NQR_line_MHz": 9.07}, "La2": {"Vzz_1e21_V_per_m2": -8.06, "asymmetry": 0.07, "isotope": "139La", "quadrupole_coupling_size_MHz": 40.1, "highest_NQR_line_MHz": 8.59}, "La3": {"Vzz_1e21_V_per_m2": 9.99, "asymmetry": 0.48, "isotope": "139La", "quadrupole_coupling_size_MHz": 49.8, "highest_NQR_line_MHz": 10.4}, "La4": {"Vzz_1e21_V_per_m2": -4.19, "asymmetry": 0.93, "isotope": "139La", "quadrupole_coupling_size_MHz": 20.9, "highest_NQR_line_MHz": 4.06}, "Cu": {"Vzz_1e21_V_per_m2": 5.15, "asymmetry": 0.48, "isotope": "63Cu", "quadrupole_coupling_size_MHz": 27.4, "highest_NQR_line_MHz": 14.2}, "Au": {"Vzz_1e21_V_per_m2": 7.09, "asymmetry": 0.54, "Vzz_axis": "along b", "isotope": "197Au", "quadrupole_coupling_size_MHz": 93.8, "highest_NQR_line_MHz": 49.1}}}, "ground_state": {"method": "r²SCAN", "program": "dft", "energy_above_hull_meV_per_atom": null, "magnetic_order": "none"}, "notes_on_the_results": {"notes": ["By Löwdin's projections in the DFT code, Au's d orbitals hold 9.56 electrons, and dxy + dx²−y² − (dxz + dyz)/2 − dz² is +0.02, with z along the axis of Vzz. These counts move charge from anions to cations, so they compare only between sites with like neighbours, and to about 0.03 electron. A positive imbalance makes Vzz more positive, but uneven p orbitals, which aren't counted, often outweigh it.", "The gradient at Au is less sure than the known error says. Those of linear gold(I) were 11 to 38% too small, and those of square-planar gold(III) up to 1.9 mm/s off, most of all where the measured one is near zero.", "At La1, La2, La3, La4 and Cu, a coarser mesh of k-points may change the gradient by up to a quarter, or by 0.04 × 10²¹ V/m² where it is small.", "Where the asymmetry is near 1, Vzz's sign and axis say little.", "The remaining notes are on the crystal's structure and ground state.", "We don't give the energy above the hull, which is in doubt."]}, "run_times": {"this_property": ["r²SCAN single point with electric field gradients (11 atoms, 576 k-points): 5.8 min on 4 vCPUs (Intel Xeon).", "r²SCAN single point with electric field gradients on a coarser k-mesh as a check (11 atoms, 315 k-points): 1.8 min on 4 vCPUs (Intel Xeon).", "r²SCAN single point (11 atoms, 315 k-points): 43 s on 16 vCPUs (Intel Xeon).", "Together these used 42 vCPU-minutes."]}}